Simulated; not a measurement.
{"film": "amorphous In–Ga–Zn oxide (In:Ga:Zn = 1:3:2)", "defect": "one added H", "method": "Plane-wave PAW DFT in VASP 6.6.1, with the potentials In_d, Ga_d_GW, Zn, O and H, at 450 eV, in a periodic amorphous cell of about 72 metal atoms, made self-consistent at the one k-point (¼, ¼, ¼). Each run begins with a rough one in PBEsol, which in a charged cell gives a BRMIX warning, as it starts from neutral atoms. Every run is a single point at a structure that r²SCAN relaxed in our DFT code, in a cell that a learned potential had quenched. A defect's structure is a minimum from a search about one site. It needn't be the lowest there, nor its charge the stable one. The cell has one defect for about 100 O, and a uniform background cancels any charge. Its O are matched to the perfect film's by the least movement, which also names any vacant site, and a distance from the defect is from the nearest of that site and its H. r²SCAN and LAK are meta-GGAs, and HSE06 is a screened hybrid. A quadrupole coupling, as NMR sees it, is C_Q = eQV_zz/h, where V_zz is the largest principal value in size of the electric field gradient at the nucleus, with the atoms at rest and no spin. η is that tensor's asymmetry, from 0 to 1, and near 1 the sign of C_Q means little. Q is 2.85783 for ²H, −25.58 for ¹⁷O, 772 for ¹¹⁵In, 107 for ⁷¹Ga and 122 for ⁶⁷Zn, in mb (Pyykkö, Mol. Phys. 116, 1328, 2018), the last good to 8%. The cores are frozen, so their polarisation is left out. The atoms described are any H, any hydroxyl's O, the nearest metal to any H on metal and, where electrons are trapped, the nearby metal or pair of metals whose spheres gain most s electrons in r²SCAN. Beside an H, those must also match the metals that hold the electrons in our DFT code. If that leaves no O or no metal, the most changed one is added, which is that within 4 Å whose 1s level the defect moves most, up or down. In, Ga and Zn count as bonded to O within 2.65, 2.35 and 2.5 Å, and to H within 2.45, 2.2 and 2.25, and H to O within 1.3.", "film's_making": "The film is modelled by 8 cubic, periodic and stoichiometric cells of 168 atoms, with no surface and no hydrogen of their own. A learned potential cooled each from a melt, at 10 K/ps from 1,900 to 700 K, at no pressure. r²SCAN relaxed the cells to zero pressure, though a cube keeps a shear stress of about 1 GPa, and aged them: it put a vacancy (neutral, and +2) or a proton at each O, or a hydride beside each metal atom, relaxed, undid that and relaxed again, and kept any form that was over 0.04 eV lower with no O–O or metal–metal bond. A wider search can still find lower ones. A sputtered or ALD film isn't made so, and its structure may differ.", "known_errors": "Against PySCF's r²SCAN with all electrons in 11 small molecules, the gradients at In, Ga and Zn were on average 10 to 12% too small with the usual potentials, and 2 to 4% with semicore ones, which free the next s and p shells. With either they were about 4% too small at O, and 3% too large at H. In four cells of amorphous InGaZnO₄, semicore potentials raised In's by 10%, Ga's by 9% and Zn's by 4%. No value here is corrected for that. In five defects' cells with the usual potentials, a cutoff of 600 eV or four k-points moved an element's in r²SCAN by under 1% on average. No larger cell was tried, and no second code has repeated a film.", "lab_check": "Against seven measured couplings of Zn, Ga and O in crystalline oxides and hydroxides, r²SCAN's median miss was 20%, which misses our bar of 15%, LAK's 20% and HSE06's 18%. r²SCAN's were 20 to 26% too small at three Ga, 43% at the one Zn, and up to 17% too large at three O. With semicore potentials, which we tried afterwards, its median miss was 18%. We found none at In or H, or in a film.", "series": "Quadrupole couplings: added H atoms in amorphous In–Ga–Zn oxide (In:Ga:Zn = 1:3:2)", "cell": {"name": "cell 3, site 119", "atoms_with_no_defect": "In12 Ga36 Zn24 O96", "side_Å": 12.78, "film's_density_g/cm³": 5.48}, "charge": "−1", "hydrogen_is": "H on metal", "atoms_within_4_Å_of_the_defect_or_described_below,_by_their_numbers_in_this_cell,_xyz_in_Å": "H 168: 0.00 0.00 0.00; Zn 57: 0.33 1.44 0.75; Zn 69: -0.51 -1.61 -0.02; Zn 52: 1.49 -0.79 -1.77; O 128: 2.50 0.16 -0.36; O 74: -0.53 2.44 -0.82; O 119: -0.40 -1.89 1.89; O 135: -2.16 -1.40 -1.01; O 155: -0.11 -0.31 -2.89; O 146: -0.67 1.41 2.46; O 163: 0.68 -2.58 -1.22; O 166: -2.83 0.67 0.53; Zn 64: -2.31 1.72 -1.06; In 7: -1.83 -0.32 2.54; Ga 44: 2.99 -0.85 1.06; O 103: 1.92 2.38 1.23; Ga 19: -1.94 -0.64 -2.71; Ga 18: 3.16 2.07 -0.09; O 151: 2.46 -2.67 1.19; Ga 38: -3.70 -0.95 0.17; Ga 46: 1.06 -2.78 2.54; O 107: -3.06 -1.86 1.68; O 138: 2.74 -0.52 2.84", "about_this_form": ["This form came from a search for H on metal, which usually isn't the lowest at this charge: in r²SCAN a hydroxyl beside a metal–metal bond is often lower."], "nuclei": [{"nucleus": "²H of atom 168", "is": "an H on metal", "neighbours_(and_how_many_O_each_metal_has)": "Zn at 1.65 Å (3 O), Zn at 1.69 Å (3 O); nearest O at 2.53 and 2.63 Å", "C_Q_MHz": {"r²SCAN": 0.084, "LAK": 0.086, "HSE06": 0.088}, "η": {"r²SCAN": 0.11, "LAK": 0.11, "HSE06": 0.12}}, {"nucleus": "¹⁷O of atom 128", "is": "the most changed O within 4 Å", "neighbours_(and_how_many_O_each_metal_has)": "Ga at 1.81 Å (4 O), Zn at 1.98 Å (4 O), Ga at 2.04 Å (5 O)", "from_the_defect_Å": 2.53, "in_the_perfect_film": "Ga at 1.82 Å (4 O), Zn at 1.95 Å (4 O), Zn at 2.05 Å (4 O)", "moved_from_there_Å": 0.87, "in_the_perfect_film_in_r²SCAN": {"C_Q_MHz": 4.56, "η": 0.55}, "C_Q_MHz": {"r²SCAN": 6.19, "LAK": 5.88, "HSE06": 6.34}, "η": {"r²SCAN": 0.2, "LAK": 0.22, "HSE06": 0.21}}, {"nucleus": "⁶⁷Zn of atom 57", "is": "the nearest metal to an H on metal", "neighbours": "O at 1.91, 1.98 and 2.05 Å; H at 1.65 Å; nearest metal Ga at 3.03 Å", "from_the_defect_Å": 1.65, "in_the_perfect_film": "O at 1.94, 1.96, 2.01 and 2.05 Å; nearest metal Ga at 3.01 Å", "moved_from_there_Å": 0.2, "in_the_perfect_film_in_r²SCAN": {"C_Q_MHz": 13.8, "η": 0.15}, "C_Q_MHz": {"r²SCAN": -20.2, "LAK": -20.5, "HSE06": -20.9}, "η": {"r²SCAN": 1.0, "LAK": 1.0, "HSE06": 0.96}}], "other_atoms_within_4_Å": {"columns": "the atom (and its neighbours), its distance from the defect in Å, C_Q in MHz in the perfect film in r²SCAN, the same here in r²SCAN, LAK and HSE06, and η here in r²SCAN", "rows": ["Zn 69 (3 O and 1 H, was 3 O) 1.69 51.8 -15.4 -15.3 -15.6 0.96", "Zn 52 (4 O) 2.44 -14.1 16.1 16.4 16.4 0.38", "O 74 (InGaZn2) 2.63 1.45 1.51 1.49 1.56 0.78", "O 119 (InGaZn) 2.70 4.95 4.27 4.04 4.44 0.74", "O 135 (Ga3Zn, was Ga2Zn) 2.76 4.34 2.96 2.84 3.00 0.65", "O 155 (Ga2Zn) 2.91 4.96 5.26 4.96 5.47 0.60", "O 146 (InGaZn) 2.92 4.45 4.08 3.73 4.33 0.87", "O 163 (GaZn3) 2.94 3.00 -3.56 -3.43 -3.70 0.92", "O 166 (In2GaZn) 2.96 -2.26 -2.15 -1.99 -2.27 0.75", "Zn 64 (4 O) 3.07 18.7 20.2 20.5 20.5 0.66", "In 7 (6 O) 3.14 -177 -209 -207 -221 0.56", "Ga 44 (4 O) 3.28 18.8 -23.5 -23.5 -24.7 0.66", "O 103 (GaZn2) 3.30 5.02 5.30 4.94 5.49 0.48", "Ga 19 (4 O) 3.39 -7.8 10.9 11.0 11.2 0.95", "Ga 18 (5 O, was 4 O) 3.78 20.5 9.6 9.7 9.9 0.89", "O 151 (Ga2Zn2) 3.82 -2.43 -2.22 -2.15 -2.27 0.96", "Ga 38 (5 O) 3.83 -24.6 -23.3 -23.4 -24.3 0.24", "Ga 46 (4 O) 3.91 18.6 15.9 16.1 16.5 0.53", "O 107 (InGa2) 3.95 5.20 5.10 4.88 5.24 0.59", "O 138 (Ga2) 3.97 4.41 4.72 4.44 4.87 0.80"]}, "run_times": ["r²SCAN ground state, with core levels and field gradients, in VASP, 2 runs (168 to 169 atoms): 757 to 762 s each on 16 vCPUs (AMD EPYC, Intel Xeon).", "LAK ground state, with core levels and field gradients, in VASP (169 atoms): 997 s on 16 vCPUs (AMD EPYC).", "HSE06 ground state, with core levels and field gradients, in VASP (169 atoms): 4,065 s on 16 vCPUs (Intel Xeon)."]}